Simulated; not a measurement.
{"formula": "AgPdAuO4", "space_group": "Imma", "property": "relaxed structure and formation energy", "method": {"name": "r²SCAN", "program": "our DFT code", "known_error": "On oxides and halides in our tests, it missed measured formation enthalpies by 0.07 eV per atom and volumes by 1% on average. Its competing phases and elements may have used any of our builds. Put on one zero, their energies agreed within 0.13 meV per atom in nine of ten, but about one magnetic run in fifty ended in another state."}, "notes": ["A learned potential took the relaxation's first steps, and DFT finished it. No distortion of lower symmetry was looked for, except any that an order of spins or orbitals brings, so the crystal may be unstable against one.", "The values with spin–orbit coupling rest on a further run, with no atom moved. All the others leave it out. In our tests on six compounds, our DFT code and VASP differed by 0.01 eV per atom on average in the coupling's effect on the formation energy.", "The hull is built from a list of measured and predicted phases of these elements, in the same method. Most of those were relaxed by a learned potential and then loosely by DFT, which in a few left the potential's cell as it was.", "In our tests the cohesive energies of 22 transition metals missed by 0.4 eV per atom on average, and a compound carries its elements' errors in proportion.", "A label such as O1 counts that element's sites, in the structure's order.", "The formation energy is relative to fcc Ag, fcc Pd (ferromagnetic in r²SCAN, unlike the real metal; the moments lower that metal by about 10 meV per Pd atom), fcc Au and O₂ molecules.", "Our list of phases has no other structure of this formula, so none was compared.", "r²SCAN puts Cu's and Ag's filled d levels too high, so such a compound's gap is typically 0.8 to 1.5 eV too narrow, and can close."], "caution": "Some of these results are doubtful; see the notes after them.", "values": {"formation_energy_eV_per_atom": -0.24, "energy_above_hull_meV_per_atom": 100, "cohesive_energy_eV_per_atom": 3.35, "band_gap_eV": 0.19, "gap_is_direct": false, "least_direct_gap_eV": 0.43, "density_g_per_cm3": 8.45, "volume_Å3_per_atom": 13.34, "magnetic_order": "none", "formation_energy_with_spin_orbit_eV_per_atom": -0.253, "band_gap_with_spin_orbit_eV": 0.23, "least_direct_gap_with_spin_orbit_eV": 0.45, "dimensions_of_bonding": 3, "is_polar": false, "nearest_neighbours_Å": {"Pd–O": 2.01, "Au–O": 2.05, "Ag–O": 2.19}, "neighbours": {"Ag": "4 O (2 at 2.19 and 2 at 2.36 Å) [AgO₄ tetrahedron, angles 95 to 116°]", "Pd": "6 O (4 at 2.01 and 2 at 2.03 Å) [PdO₆ octahedron, angles 81 to 99°]", "Au": "6 O (4 at 2.05 and 2 at 2.74 Å) [AuO₄ square, angles 78 to 102°]", "O1": "1 Pd at 2.03 Å, 2 Au at 2.05 Å and 1 Ag at 2.36 Å", "O2": "2 Pd at 2.01 Å, 1 Ag at 2.19 Å and 1 Au at 2.74 Å"}, "shortest_distances_of_other_pairs_Å": {"Au–Au": 2.97, "Pd–Pd": 3.04, "Pd–Au": 3.35, "Ag–Au": 3.54, "Ag–Ag": 3.61, "Ag–Pd": 3.68}, "lowest_mixture_of_other_formulas": [{"formula": "AgPd3O6", "space_group": "Cmmm", "share_of_atoms": 0.476, "formation_energy_eV_per_atom": -0.489, "structure_is_from": "OQMD"}, {"formula": "AgAu2O4", "space_group": "I4_1/a", "share_of_atoms": 0.333, "formation_energy_eV_per_atom": -0.193, "structure_is_from": "OQMD"}, {"formula": "AgAuO2", "space_group": "P2_1/c", "share_of_atoms": 0.191, "formation_energy_eV_per_atom": -0.224, "structure_is_from": "the Materials Project"}], "energy_above_that_mixture_meV_per_atom": 100}, "structure": {"cell": {"a": 5.939, "b": 6.083, "c": 10.34}, "sites": [["Ag", "4e", 0, 0.25, 0.6511], ["Pd", "4a", 0, 0, 0], ["Au", "4c", 0.25, 0.25, 0.25], ["O", "8h", 0, 0.0372, 0.1953], ["O", "8i", 0.2188, 0.25, 0.9858]], "relaxed_in": "r²SCAN", "before_relaxation": {"source": "a calculated one from the Alexandria database", "space_group": "Imma", "cell": {"a": 6.079, "b": 6.197, "c": 10.428}, "sites": [["Ag", "4e", 0, 0.25, 0.648], ["Pd", "4a", 0, 0, 0], ["Au", "4c", 0.25, 0.25, 0.25], ["O", "8h", 0, 0.036, 0.1971], ["O", "8i", 0.2172, 0.25, 0.9866]]}}, "notes_on_the_results": {"notes": ["With a gap as narrow as this crystal's, r²SCAN can put the wrong valley lowest, as it does in Ge.", "Through its 4 O, Ag shares corners with 6 Pd and 6 Au. Through its 6 O, Pd shares edges with 2 Pd and 4 Au, and corners with 6 Ag. Through its 6 O, Au shares edges with 4 Pd and 2 Au, and corners with 6 Ag.", "No lower state came from starting with parallel or opposed spins.", "The band gap is indirect, from a point near k = (0.14, 0, 0) to a point near k = (0.07, 0.53, 0). The least direct gap lies at a point near k = (0.18, 0, 0). Here k is in the reciprocal axes of the conventional cell.", "Spin–orbit coupling changes the gap by at most a third, and on average narrows the direct gaps by under a third of the least one, so the bands are taken not to be inverted by it."]}, "run_times": {"relaxation_and_ground_state": ["The learned potential PET-MAD, first guess at the structure, which DFT may not use (14 atoms): 15 s on 4 vCPUs (AMD EPYC).", "Our DFT code, r²SCAN single point, 7 runs (14 atoms): from 7 s (72 k-points) to 18 s (72 k-points, spin-polarised, light settings) on 4 vCPUs (AMD EPYC), summing to 88 s.", "Our DFT code, r²SCAN relaxation (14 atoms, 5×5×5 k-mesh, 6 steps): 11 s on 16 vCPUs (AMD EPYC).", "Our DFT code, r²SCAN single point with band energies (14 atoms, 128 k-points, bands at 115 k-points): 9 s on 16 vCPUs (AMD EPYC).", "Our DFT code, r²SCAN single point with band energies (14 atoms, 128 k-points, bands at 23 k-points): 16 s on 4 vCPUs (AMD EPYC).", "Our DFT code, r²SCAN+SOC single point with band energies, 2 runs (14 atoms, 72 k-points): 10 s (bands at 14 k-points) and 12 s (with a search for the band edges over many further k-points) on 16 vCPUs (AMD EPYC).", "Together these used 19 vCPU-minutes."]}}